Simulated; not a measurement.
{"formula": "La3MnGa3Ge2", "space_group": "P-62m", "property": "magnetocrystalline anisotropy and orbital moments", "method": {"name": "r²SCAN with spin–orbit coupling, in the projected form, by second variation, summed by tetrahedra", "program": "dft", "known_error": "On 20 ferromagnetic metals in our tests, given their measured structures and orders, it had the measured easy direction for 16 and the anisotropy constant within a factor of two for 10, but another order can reverse its sign. r²SCAN has no unique form for spins that can tilt. On 60 random magnets with small cells, in the DFT code but with smearing, older PAW data and coarser k-meshes, the spin–orbit part in its multicollinear form, which we trust less, differed from the projected form's by a median of 21%, and had the other sign for 6. In the projected form, second variation came within 10% of self-consistent runs for 56 of the 58 of those that had both."}, "notes": ["The anisotropy is for 0 K, and includes the dipolar energy. We haven't tested the orbital moments against measurements.", "The remaining notes are on the crystal's structure and ground state.", "r²SCAN can give a metal moments that are too large, or that the real one lacks, and can choose the wrong order."], "values": {"anisotropy_constant_MJ_per_m3": 0.12, "anisotropy_energy_meV_per_magnetic_atom": 0.15, "easy_axis": "c", "direction_is_clear_of_the_k_point_error": true, "orbital_moments_μB": {"spins along c": {"Mn": -0.009}, "spins along a": {"Mn": 0.004}}}, "structure": {"cell": {"a": 7.356, "c": 4.364}, "sites": [["La", "3f", 0.408, 0, 0], ["Mn", "1a", 0, 0, 0], ["Ga", "3g", 0.7703, 0, 0.5], ["Ge", "2d", "1/3", "2/3", 0.5]], "relaxed_in": "r²SCAN", "starting_structure": "a calculated one from the Alexandria database"}, "ground_state": {"method": "r²SCAN", "program": "dft", "energy_above_hull_meV_per_atom": 118, "magnetic_order": "antiferromagnetic"}, "notes_on_the_results": {"notes": ["In the calculated order, spins are opposed in all of the Mn–Mn pairs at 4.36 Å. The real crystal's pattern can be another.", "Spin–orbit coupling is added to the collinear state by second variation. In r²SCAN the spin moments within atomic spheres are Mn ±3.77 μB.", "The easy axis is c. Spins at right angles to it, along a, cost 0.155 meV per magnetic atom more, so K = 0.121 MJ/m³, to within about 0.010 from the k-points and how they are summed.", "In meV per magnetic atom, the energy along a less that along c is made of +0.176 from spin–orbit coupling in second variation with smearing, +0.009 from removing the smearing and −0.031 from the dipolar fields between the atoms (without a sample's shape). Half the change in each element's spin–orbit energy is La +0.038, Mn +0.018, Ga +0.110, Ge +0.013. That splits what two elements cause together equally between them, and would add up to the first part if second order were exact.", "Orbital moments are means over a site's atoms, projected on orthogonalised (Löwdin) atomic orbitals, in second variation, and positive where parallel to the atom's spin.", "The dipolar part is summed over the spin density of the run without spin–orbit coupling. It leaves out each atom's field on itself, taking an atom to be all the points that lie nearest to it. With touching spheres as the atoms, it would be −0.035 meV per magnetic atom, in place of −0.031.", "In its projected form, r²SCAN sees the spin density only along the direction that is being tested, so a tilt of the spins away from that direction has no exchange field.", "The finest k-mesh has 1,000 points. The directions' energies are summed on it by tetrahedra, which have no smearing but converge more slowly with the k-mesh. The density, the spin and orbital moments and the elements' shares have a Gaussian smearing of 0.1 eV. The PAW data and the cutoff, of 528 eV, are the defaults of the DFT code."]}, "run_times": {"this_property": ["r²SCAN single point (18 atoms, 5×5×5 k-mesh, spin-polarised): 19 s on 8 vCPUs (Intel Xeon).", "NumPy and SciPy, dipolar sum over the spin density: 6 s on 8 vCPUs (Intel Xeon).", "r²SCAN single point with force-theorem magnetic anisotropy, continued from the converged state (18 atoms, 5×5×5 k-mesh, 10×10×10 k-mesh for the non-self-consistent bands, spin-polarised): 7.5 min on 8 vCPUs (Intel Xeon).", "Together these used 63 vCPU-minutes."]}}